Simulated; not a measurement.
{"formula": "Ti2VIr2CuAl2", "space_group": "P-4m2", "property": "magnetic ground state among collinear orders", "method": {"name": "r²SCAN", "program": "dft", "known_error": "On metals of V to Ni other than oxides and halides in our tests, it told rightly whether a magnet has a net moment or is an antiferromagnet in 82 of 96, made strong magnets' net moments 14% too large on average, and gave moments to 13 of 22 that have no magnetic order. Its competing phases and elements may have used one too. Put on one zero, their energies agreed within 0.13 meV per atom in nine of ten, but about one magnetic run in fifty ended in another state."}, "notes": ["The moments are spins alone, and a site's is that within a sphere whose radius is about 0.4 of its atom's shortest bond.", "A label such as Ir2 counts that element's sites, in the structure's order.", "The values with spin–orbit coupling rest on a further run, with no atom moved and the spins started along c. All the others leave it out.", "The polarisation is averaged over about 0.1 eV.", "Moments that are too large can reverse the polarisation's sign, as they do in iron.", "In our tests r²SCAN made most magnetic metals' net moments too large, a few by over half. A weak moment can be several times too large, and even a large one may not be real."], "caution": "Some of these results are doubtful; see the notes after them.", "values": {"magnetic_order": "ferromagnetic", "kind_of_order_is_decided_in_this_method": true, "net_moment_μB_per_formula_unit": 2.1, "magnetisation_T": 0.22, "site_moments_μB": {"Ti": -0.05, "V": 2.0, "Ir2": 0.05, "Cu": -0.07}, "spin_polarisation_at_fermi_level_percent": 28, "with_spin_orbit": {"sizes_of_spin_moments_μB": {"V": 2.0}, "net_spin_moment_μB_per_formula_unit": 2.15}, "without_it_on_the_same_k_points": {"sizes_of_spin_moments_μB": {"V": 2.01}, "net_spin_moment_μB_per_formula_unit": 2.15}, "list_of_orders": [{"order": "parallel spins", "energy_meV_per_magnetic_atom": 0}, {"order": "spins opposed in none of the V–V pairs at 4.30 Å and half at 6.12 Å", "energy_meV_per_magnetic_atom": 11.2}, {"order": "spins opposed in none of the V–V pairs at 4.30 Å and all at 6.12 Å", "energy_meV_per_magnetic_atom": 19.2}, {"order": "spins opposed in half of the V–V pairs at 4.30 Å and all at 6.12 Å", "energy_meV_per_magnetic_atom": 32}, {"order": "spins opposed in all of the V–V pairs at 4.30 Å and all at 6.12 Å", "energy_meV_per_magnetic_atom": 90}]}, "structure": {"cell": {"a": 4.3, "c": 6.125}, "sites": [["Ti", "2g", 0, 0.5, 0.2494], ["V", "1a", 0, 0, 0], ["Ir", "1b", 0.5, 0.5, 0], ["Ir", "1d", 0, 0, 0.5], ["Cu", "1c", 0.5, 0.5, 0.5], ["Al", "2g", 0, 0.5, 0.7421]], "relaxed_in": "r²SCAN", "starting_structure": "a calculated one from the Open Quantum Materials Database"}, "ground_state": {"method": "r²SCAN", "program": "dft", "energy_above_hull_meV_per_atom": 0}, "notes_on_the_results": {"notes": ["By their coarse meshes of k-points, the list's energies can be several meV off.", "This is the lowest state found from eight collinear starts. The list's distances and energies, per V, are from rougher runs with fewer k-points, on the structure relaxed from parallel spins. With the two compared states relaxed and with the full k-points, the best other state of short period (spins opposed in none of the pairs at 4.30 Å and all at 6.12 Å) lies 16.5 meV per V higher. An order that turns over less often, as with two layers up and two down, or unevenly, as with one spin in four, lies closer to parallel spins, at +9.3 meV per V with the full k-points, but isn't counted as the best other state. The list leaves out further states, from +37 up.", "It isn't a half-metal: the minority spin has a gap of 0.11 eV, but the Fermi level lies 0.16 eV below it."]}}